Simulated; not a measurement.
{"formula": "Er10Mn13C18", "space_group": "I-43m", "property": "magnetic moments under pressure", "method": {"name": "r²SCAN, from cells of slightly less and more volume with the shape and atoms relaxed, at 0 K", "program": "our DFT code", "known_error": "In our tests of r²SCAN on three strongly magnetic metals, the net moment's fall with pressure was within 12% of the measured one in two of them, but three times too small in YFe₂, and in 29 crystals whose d ln m/d ln V was 1 or more, another meta-GGA found no magnetic order in half, and typically differed by a factor of two in the rest; none of those tests used our PAW files with 4f in the core."}, "notes": ["The remaining notes are on the crystal's structure and ground state.", "Er is calculated as trivalent, with its 4f electrons held in the core, so their moment and levels are left out. Its PAW file is pslibrary's, regenerated with an added f projector that was set by agreement with VASP.", "r²SCAN can give a metal moments that are too large, or that the real one lacks, and can choose the wrong order."], "caution": "The crystal's structure or ground state is in some doubt; see the notes after the results.", "values": {"log_moment_slope_with_log_volume": 2.61, "hydrostatic_bulk_modulus_GPa": 151}, "structure": {"cell": {"a": 10.07}, "sites": [["Er", "8c", 0.2053, 0.2053, 0.2053], ["Er", "12d", 0.25, 0.5, 0], ["Mn", "2a", 0, 0, 0], ["Mn", "24g", 0.0786, 0.0786, 0.7368], ["C", "12e", 0.4312, 0, 0], ["C", "24g", 0.2412, 0.2412, 0.4616]], "relaxed_in": "r²SCAN", "starting_structure": "a calculated one from the Materials Project"}, "ground_state": {"method": "r²SCAN", "program": "our DFT code", "energy_above_hull_meV_per_atom": 0, "magnetic_order_without_4f_moments": "ferrimagnetic", "kind_of_order_is_decided_in_this_method": false}, "notes_on_the_results": {"notes": ["With 2% less and more volume (steps of 0.02 in ln V), and the shape and atoms relaxed, in the same magnetic order, the pressure changes by +3.15 and −2.88 GPa, which is a bulk modulus of 151 GPa.", "The integral of the spin density's size, which is 0.73 μB per atom, changes by −5.25% when squeezed and by +5.17% when stretched, so d ln m/d ln V is 2.61. The net moment changes by +0.028 and −0.039 μB per formula unit.", "The remaining notes are on the crystal's structure and ground state.", "The magnetic order is undecided, since the lowest states are too close to rank with confidence.", "A non-collinear magnetic order, of which none was calculated, is likely to be lower.", "In its magnetic order, a distortion shifts atoms by up to 0.07 Å, which is averaged out in the structure that is given."]}, "run_times": {"this_property": ["Our DFT code, r²SCAN relaxation in a fixed cell, 9 runs (41 atoms, 6×6×6 k-mesh, spin-polarised): from 10 min (7 steps) to 25 min (6 steps) on 16 vCPUs (AMD EPYC), summing to 2.3 h."]}}